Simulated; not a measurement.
{"formula": "CsGaI4", "space_group": "I-4", "property": "electric field gradients and quadrupole couplings", "method": {"name": "r²SCAN+rVV10", "program": "dft", "known_error": "In our tests on 74 crystals, 83 quadrupole couplings of various elements lay typically 10% from the measured ones, and within 25% four times in five, though small ones can be far off."}, "notes": ["The gradients are for atoms at rest. Vzz is the tensor's principal value of largest size. A coupling is the size of eQVzz/h, for the isotope's tabulated quadrupole moment Q (Stone, IAEA, INDC(NDS)-0833, 2021).", "Spin–orbit coupling is left out, which can move the gradients at and beside I. In our tests it moved some heavy elements' by next to nothing, and Bi's in Bi₂Se₃ by over half.", "The remaining notes are on the crystal's structure and ground state.", "The gap of a halide in r²SCAN+rVV10 is typically 25 to 35% too narrow, by our tests.", "With spin–orbit coupling a gap in r²SCAN+rVV10 is usually too narrow, so it needn't be nearer the real one than the gap without."], "structure": {"cell": {"a": 9.185, "c": 6.143}, "sites": [["Cs", "2a", 0, 0, 0], ["Ga", "2c", 0, 0.5, 0.25], ["I", "8g", 0.1125, 0.2984, 0.4839]], "relaxed_in": "r²SCAN+rVV10", "starting_structure": "a calculated one from the Alexandria database"}, "values": {"sites": {"Cs": {"Vzz_1e21_V_per_m2": 2.22, "asymmetry": 0.0, "isotope": "133Cs", "quadrupole_coupling_size_MHz": 0.184, "highest_NQR_line_MHz": 0.039}, "Ga": {"Vzz_1e21_V_per_m2": 0.39, "asymmetry": 0.0, "isotope": "69Ga", "quadrupole_coupling_size_MHz": 1.6, "highest_NQR_line_MHz": 0.801}, "I": {"Vzz_1e21_V_per_m2": 57.0, "asymmetry": 0.11, "Vzz_axis": "towards a neighbouring Ga", "isotope": "127I", "quadrupole_coupling_size_MHz": 947, "highest_NQR_line_MHz": 284}}}, "ground_state": {"method": "r²SCAN+rVV10", "program": "dft", "energy_above_hull_meV_per_atom": 0, "magnetic_order": "none"}, "notes_on_the_results": {"notes": ["Among the atoms of I, Vzz lies along 4 different directions.", "By Löwdin's projections, I's p orbital along the axis of Vzz holds 1.47 electrons, and the two across it 1.87 each on average. These counts move charge from anions to cations, so they compare only between sites with like neighbours, and to about 0.03 electron. In our tests such counts followed large changes of a gradient, but not always those of about 10%."]}, "run_times": {"this_property": ["r²SCAN+rVV10 single point with electric field gradients (6 atoms, 160 k-points): 34 s on 4 vCPUs (Intel Xeon).", "r²SCAN+rVV10 single point (6 atoms, 160 k-points): 46 s on 4 vCPUs (Intel Xeon).", "Together these used 5.3 vCPU-minutes."]}}